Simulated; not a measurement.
{"formula": "Tl2Cd2(SO4)3", "space_group": "P2_13", "property": "relaxed structure and ground state", "method": {"name": "r²SCAN0", "program": "dft", "in_general": "The crystal is relaxed with density functional theory in a plane-wave PAW code, using r²SCAN0, a hybrid of r²SCAN with a quarter of exact exchange, with spin. DFT starts from a learned potential's guess (PET-MAD or PET-OMat) where that lies near the starting structure, and from the starting structure too where the guess goes far. A few collinear magnetic orders are tried wherever a moment survives, and the relaxation keeps the starting symmetry unless such an order lowers it. All this is at 0 K, for perfectly ordered crystals, without zero-point energy, spin–orbit coupling, a Hubbard U or long-range dispersion forces. Here r²SCAN relaxes each crystal first and searches its magnetic orders. r²SCAN0 then relaxes it again on a coarser k-mesh, and its energy is corrected to the usual mesh by the change that r²SCAN shows between the two. In HSE06, where we tested it, that leaves an error of about 2 meV per atom in an insulator, and up to 20 in a metal. Where both functionals give a crystal no moments and a gap of over 0.15 eV, and r²SCAN shows that the coarser mesh displaces its structure, that is corrected in the same way.", "caveats": ["Spin–orbit coupling, which is left out, may narrow this gap. In our tests on 202 insulators with thallium, pooled over methods from PBE and r²SCAN to hybrids and G₀W₀, it took 0.15 eV off the gap in the median, and up to 1.0."]}, "values": {"volume_Å3_per_atom": 14.76, "density_g_per_cm3": 5.46, "formation_energy_eV_per_atom": -1.527, "band_gap_eV": 7.08, "least_direct_gap_eV": 7.14, "magnetic_order": "none"}, "structure": {"cell": {"a": 10.391}, "sites": [["Tl", "4a", 0.0535, 0.0535, 0.0535], ["Tl", "4a", 0.8198, 0.8198, 0.8198], ["Cd", "4a", 0.3317, 0.3317, 0.3317], ["Cd", "4a", 0.5889, 0.5889, 0.5889], ["S", "12b", 0.0138, 0.2239, 0.3757], ["O", "12b", 0.0011, 0.5912, 0.1718], ["O", "12b", 0.0094, 0.0658, 0.7436], ["O", "12b", 0.0298, 0.8132, 0.2237], ["O", "12b", 0.0904, 0.8518, 0.7483]], "relaxed_in": "r²SCAN0", "starting_structure": "a measured one from the Crystallography Open Database", "before_relaxation": {"space_group": "P2_13", "cell": {"a": 10.421}, "sites": [["Tl", "4a", 0.0518, 0.0518, 0.0518], ["Tl", "4a", 0.8175, 0.8175, 0.8175], ["Cd", "4a", 0.3322, 0.3322, 0.3322], ["Cd", "4a", 0.5896, 0.5896, 0.5896], ["S", "12b", 0.0141, 0.2222, 0.3758], ["O", "12b", 0.0001, 0.5958, 0.1732], ["O", "12b", 0.0121, 0.061, 0.741], ["O", "12b", 0.038, 0.8161, 0.218], ["O", "12b", 0.0981, 0.8553, 0.747]]}}, "measured": ["Measured at 295 K: a = 10.421 Å (Guelylah et al., Acta Crystallographica C, 1996; COD 2005699). The relaxed volume is 0.9% smaller. In the measured cell, the relaxed fractional coordinates put every atom within 0.11 Å of its measured place."], "notes_on_the_results": {"notes": ["Relaxed Tl₂Cd₂(SO₄)₃: space group P2_13, 76 atoms in the primitive cell, 14.76 Å³ per atom, 5.46 g/cm³", "Neighbours: Tl1 has 9 O (3 at 2.94, 3 at 3.07 and 3 at 3.26 Å) [3 more O at 3.66 Å]. Tl2 has 15 O at 2.93 to 3.44 Å. Cd1 and Cd2 have 6 O at 2.25 to 2.28 Å [CdO₆ octahedron, angles 82 to 97°]. S has 4 O (2 at 1.46 and 2 at 1.47 Å). O1 has 1 S at 1.47 Å, 1 Cd at 2.26 Å (S–O–Cd 127°) and 2 Tl at 2.94 and 3.44 Å. O2 has 1 S at 1.47 Å, 1 Cd at 2.27 Å (S–O–Cd 151°) and 3 Tl (1 at 3.25, 1 at 3.26 and 1 at 3.32 Å). O3 has 1 S at 1.46 Å, 1 Cd at 2.28 Å (S–O–Cd 166°) and 2 Tl at 3.07 and 3.35 Å. O4 has 1 S at 1.46 Å, 1 Cd at 2.25 Å (S–O–Cd 142°) and 1 Tl at 2.93 Å. The shortest Tl–S distance is 3.54 Å and Tl–Cd 3.95 Å.", "Formation energy: −1.527 eV per atom, from hcp Tl (space group P6_3/mmc), hcp Cd (space group P6_3/mmc), orthorhombic S₈ (space group Fddd) and O₂ molecules.", "Magnetism: no moments.", "r²SCAN had relaxed the crystal to 14.84 Å³ per atom.", "Band gap (r²SCAN0): 7.08 eV, indirect, from a point near k = (0.11, 0.11, 0.11) to a point near k = (0.45, 0.45, 0.45). The least direct gap is 7.14 eV, at a point near k = (0.4, 0.4, 0.4). Spin–orbit coupling, which is left out, may narrow this gap. In our tests on 202 insulators with thallium, pooled over methods from PBE and r²SCAN to hybrids and G₀W₀, it took 0.15 eV off the gap in the median, and up to 1.0. On this structure r²SCAN's gap is 5.03 eV, and its least direct gap is 5.11 eV. Here k is in the reciprocal axes of the conventional cell."]}, "run_times": {"this_calculation": ["The learned potential PET-MAD, first guess at the structure, which DFT may not use (76 atoms): 19 s on 4 vCPUs (AMD EPYC).", "r²SCAN single point (76 atoms, 3×3×3 k-mesh, spin-polarised): 8 s on one H100 GPU.", "r²SCAN single point (76 atoms, 54 k-points): 31 s on 16 vCPUs (AMD EPYC).", "r²SCAN single point (76 atoms, 4 k-points): 22 s on 4 vCPUs (Intel Xeon).", "r²SCAN relaxation (76 atoms, 3×3×3 k-mesh, 9 steps): 27 min on 4 vCPUs (Intel Xeon Platinum 8488C).", "r²SCAN relaxation (76 atoms, 32 k-points, 2 steps): 6 s on one H100 GPU.", "r²SCAN0 relaxation (76 atoms, 4 k-points, 7 steps): 20 min on 32 vCPUs (AMD EPYC).", "r²SCAN single point with band energies, 3 runs (76 atoms, 3×3×3 k-mesh): from 87 s (bands at 7 k-points) to 2.3 min (bands at 19 k-points) on 16 vCPUs (AMD EPYC), summing to 5.8 min.", "r²SCAN0 single point with band energies (76 atoms, 4 k-points, bands at 3 k-points): 3.9 min on 32 vCPUs (AMD EPYC).", "Together these used 16 vCPU-hours and 14 s of an H100."]}}